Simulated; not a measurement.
{"step": "AlHF2* → AlF2* + H*", "face": "CoAl(110)", "about": "Part of a network of reactions for the thermal atomic layer deposition of CoAl on itself. The slab was cut from the crystal at rev-vdW-DF2's lattice (a = 2.839 Å), and is 6.2 Å thick, with its lowest 50% of atoms held and Al and Co outermost. It's the face that NiAl and RhAl have lowest in rev-vdW-DF2, and its surface energy is 5% above that of CoAl's own lowest, (210), at the middle of the film's range of chemical potentials. In rev-vdW-DF2's tests of this slab with Cl, CO and an adatom, a finer k-mesh than the energies' moved an energy of adsorption by up to 0.02 eV (0.8%), a wider cell (where the site was the same) by 0.006 eV (0.3%), and more held layers by 0.04 eV (1.9%), where the percentages are of those energies' mean size. The clean slab has no moment in rev-vdW-DF2, but r²SCAN+rVV10 has a magnetic state that is 41 meV an atom lower, which isn't used.", "method": "Plane-wave PAW DFT in our DFT code. rev-vdW-DF2 made the structures and vibrations, from starts that learned potentials proposed, and r²SCAN+rVV10, optB88-vdW and RPBE are single points on those structures. optB88-vdW is close kin to rev-vdW-DF2, so their agreement shows little, and RPBE has no dispersion, so it binds large fragments too weakly. A star marks what is adsorbed. Each fragment is alone in its cell on a clean face, where a film that grows is crowded and rough. Energies are electronic, with no zero-point energy unless they say so. The slab is Al32Co32, with its lowest 32 atoms held, in a cell of 0.91 nm² by 22.5 Å, with a dipole correction. Its k-mesh is 2×2 shifted for structures and 3×3 shifted for energies, which are extrapolated from a Gaussian smearing of 0.2 eV. Each energy had a search for lower electronic states. rev-vdW-DF2's also tested for a magnet, and the other methods have spin only where it found one. Wavenumbers are with the slab held still, so by the reduced mass the stretch of a bond to one of its atoms is too low, by up to about half where that atom is much the lighter. Reactants and products are each at their lowest found, and apart, from runs that aren't among those timed here. Free molecules and solids were relaxed in rev-vdW-DF2 too, in cells and meshes of their own, and each method has one cutoff for them and the slab. Atoms count as bonded within 1.22 times the sum of their covalent radii plus 0.1 Å, and hollows of different stacking aren't told apart.", "search": "The learned potential PET-MAD began 18 scans and 40 guesses with the bonds half made, and refined the lowest, which it also tried at 24 other places. Another learned potential climbed from 32 copies of the lowest tops. DFT tried 2 of the lowest paths, and a lower one may exist. Moves between sites and conformers are taken to be faster than the step. One calculator jumped between all these structures, which is the likely cause of any warning on its trajectory's energy.", "known_errors": ["Against 15 barriers of small molecules on Ru, Rh, Ir and NiAl, derived from measurements (three are those of functionals that match molecular beams, one of them RPBE), the mean absolute error was 0.41 eV (46% of the mean size) in rev-vdW-DF2, 0.50 (55%) in r²SCAN+rVV10, 0.35 (39%) in optB88-vdW and 0.16 (18%) in RPBE. On average rev-vdW-DF2 put the 7 from the gas 0.56 eV (77%) too low, the 5 splittings on the surface 0.29 eV (31%) too low and the 3 recombinations 0.28 eV (22%) too high. In rev-vdW-DF2, 29 differences between them of over 0.2 eV (0.87 on average) were 58% off, and 86% had the right sign. So rev-vdW-DF2 missed our pass mark (0.2 eV and 25%, with differences under 50% off and 85% right in sign). RPBE met it. Trends between faces are barely tested. No measured case had a halogen, a precursor or a large ligand, or was on Mo or a silicide.", "In all 26 whole reactions that were checked against tabulated enthalpies (of metal halides, carbonyls and RuO₄), all four methods put the way from the gaseous precursor to the film too far uphill, by a mean 1.6 to 1.9 eV a molecule (47% to 57% of the mean size). Their spread doesn't show this error, and how it's shared among the steps is unknown.", "A random 162 steps were searched again on PET-MAD alone, about three times as hard and from another seed. In rev-vdW-DF2 its top was over 0.1 eV lower (about 14% of a typical barrier) in 24, and that much higher in 11. Only 10 of the lower ones were converged saddles that lead to the products, and those were at most 0.5 eV lower.", "As a test of the program alone, VASP made r²SCAN+rVV10 single points on the same structures for 1099 steps of smaller fragments without spin. Its barriers differed from our DFT code's by a mean 0.004 eV (0.6% of their mean size), and by at most 0.03."], "outcome": "The top is a saddle that was converged on DFT's forces, with a negative curvature along its mode. DFT relaxations from its two sides gave the structures before and after it. Those could stop at 0.05 eV/Å, so either may be a shelf and no true minimum.", "top_above_the_reactants_eV": {"rev-vdW-DF2": 0.02, "r²SCAN+rVV10": 0.04, "optB88-vdW": 0.04, "RPBE": 0.02, "range": "0.02 eV, of values near zero (0.02 eV without RPBE)"}, "top_above_the_free_molecule_eV": {"rev-vdW-DF2": -2.64, "r²SCAN+rVV10": -3.01, "optB88-vdW": -2.56, "RPBE": -2.05, "range": "0.96 eV, 37% of their mean size (0.45 eV without RPBE)", "signs": "agree"}, "reaction_energy_eV": {"rev-vdW-DF2": -0.05, "r²SCAN+rVV10": 0.02, "optB88-vdW": -0.03, "RPBE": -0.05, "range": "0.07 eV, of values near zero (0.07 eV without RPBE)", "signs": "too near zero to tell"}, "rates": {"about": "By transition-state theory, at kT/h over the highest in free energy of the top and the two sides, with no tunnelling, diffusion or count of equivalent paths. Where two fragments meet, a constant is per site, and is to be multiplied by both coverages. The adsorbate's atoms vibrate harmonically on a rigid slab, with imaginary modes and those under 50 cm⁻¹ raised to that, which understates the entropy of what is loosely bound.", "°C": [200, 300, 400], "forward": "In every method its free energy only falls, so it's at the theory's ceiling of kT/h, about 1e13 per s.", "backward": {"rev-vdW-DF2_zero_point_change_to_the_top_eV": -0.02, "rev-vdW-DF2_prefactor_over_the_top_at_300_°C_per_s": "4.9e+12", "log10_rate_constant_per_s": {"rev-vdW-DF2": [11.8, 12.1, 12.2], "r²SCAN+rVV10": [12.6, 12.7, 12.7], "optB88-vdW": [12.1, 12.2, 12.4], "RPBE": [11.9, 12.1, 12.2], "range": [0.8, 0.6, 0.5], "range_without_RPBE": [0.8, 0.6, 0.5]}}, "from_the_gas": {"about": "Of an ideal gas that is trapped at every collision, and then either leaves or takes this step, on 15 sites a nm².", "collisions_per_site_and_s_at_10_Pa": [9900.0, 9000.0, 8300.0], "log10_chance_per_collision": {"rev-vdW-DF2": [0.0, 0.0, 0.0], "r²SCAN+rVV10": [0.0, 0.0, 0.0], "optB88-vdW": [0.0, 0.0, 0.0], "RPBE": [0.0, 0.0, 0.0], "range": [0.0, 0.0, 0.0], "range_without_RPBE": [0.0, 0.0, 0.0]}}}, "in_rev-vdW-DF2": {"apart": {"AlHF2*": "Al to 2 Al and 2 Co; F to 1 Al; H to 1 Co", "AlF2*": "Al to 2 Al and 2 Co; F to 1 Al", "H*": "H to 2 Co"}, "along_the_path": {"before": {"eV_against_the_top_on_the_structures_mesh": -0.02, "parting_Al1–H4_Å": 1.99, "bonded": "Al to 2 Al and 2 Co; F to 1 Al; H to 1 Co"}, "top": {"eV_against_the_top_on_the_structures_mesh": 0.0, "parting_Al1–H4_Å": 2.35, "bonded": "Al to 2 Al and 2 Co; F to 1 Al; H to 1 Co"}, "after": {"eV_against_the_top_on_the_structures_mesh": -0.11, "parting_Al1–H4_Å": 3.06, "bonded": "Al to 2 Al and 2 Co; F to 1 Al; H to 2 Co"}}, "at_the_top": {"bonds_to_the_slab_Å": {"Al1–Co(s)": [2.42, 2.44], "Al1–Al(s)": [2.68, 2.84], "F3–Al(s)": [1.97], "H4–Co(s)": [1.54]}, "own_bonds_Å": {"Al1–F2": 1.66, "Al1–F3": 1.79}, "bader_charge_e": -0.08, "bader_charges_e": {"Al1": 2.06, "F2": -0.87, "F3": -0.95, "H4": -0.32}, "work_function_eV": {"clean": 5.0, "with_it": 5.62}, "d_band_centre_of_the_bonded_atoms_when_clean_eV": -0.72, "largest_move_of_a_slab_atom_Å": 0.17, "wavenumbers_cm-1": "353i 74 90 132 170 189 219 308 323 546 822 1718", "structure_Å": "Al1 0.00 0.00 1.83; F2 0.67 -0.41 3.29; F3 -1.44 1.04 2.08; H4 1.10 1.96 1.16; Al(s) -1.70 1.17 0.13; Al(s) 1.72 -1.25 -0.06; Co(s) 0.90 1.12 -0.12; Co(s) -0.75 -1.18 -0.17"}}, "notes": ["No barrier was sought between the gas and its adsorbed state."], "run_times": ["a search for a fragment's poses with the learned potential PET-MAD (68 atoms): 400 s on 16 vCPUs (AMD EPYC).", "a search for a step's saddles with the learned potential PET-MAD (68 atoms): 301 s on 16 vCPUs (AMD EPYC).", "rev-vdW-DF2 search for a saddle and its ends in our DFT code, with the learned potential PET-MAD choosing the steps (68 atoms): 232 s on 16 vCPUs (AMD EPYC).", "rev-vdW-DF2 relaxation of a slab in our DFT code (64 atoms): 17 s on 16 vCPUs (AMD EPYC).", "rev-vdW-DF2 single point on a slab in our DFT code, with a search for lower electronic states, 3 runs (64 to 68 atoms): 11 to 332 s each on 16 vCPUs (AMD EPYC).", "r²SCAN+rVV10 single point on a slab in our DFT code, with a search for lower electronic states, 2 runs (64 to 68 atoms): 62 to 72 s each on 16 vCPUs (AMD EPYC).", "optB88-vdW single point on a slab in our DFT code, with a search for lower electronic states, 2 runs (64 to 68 atoms): 23 to 100 s each on 16 vCPUs (AMD EPYC, Intel Xeon).", "RPBE single point on a slab in our DFT code, with a search for lower electronic states, 2 runs (64 to 68 atoms): 15 to 26 s each on 16 vCPUs (AMD EPYC).", "searches for saddles and their ends with a learned potential, and not DFT (68 atoms): 15 s on one shared H100.", "rev-vdW-DF2 force constants of an adsorbate by finite differences in our DFT code (68 atoms): 199 s on 16 vCPUs (AMD EPYC)."]}